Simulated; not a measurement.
{"material": "amorphous As₅₀Ga₁₇Te₃₃", "nominal_atomic_percent": {"As": 50.0, "Ga": 17.0, "Te": 33.0}, "how_its_cells_were_made": "A learned potential (a NEP) cooled 6 melts of about 100 atoms (starting temperature 1200 K) at 0.7 K/ps, under 0.3 GPa, and another, PET-MAD, annealed them. VASP, in r²SCAN+rVV10 without spin, then relaxed each glass's atoms and volume at 0 K. The melts were cooled under a load, which was chosen to bring six trial glasses near their measured densities. So fast a quench leaves more disorder than a real glass has, and the composition may really crystallise or unmix.", "cell": "Number 6 of 6. One cell's values scatter about the glass's.", "atoms_in_the_cell": {"As": 51, "Ga": 17, "Te": 34}, "structure": {"method": "A learned potential's quench, last relaxed in r²SCAN+rVV10 by our DFT code.", "cubic_cell_side_angstrom": 14.482, "positions_angstrom": {"As": [[3.55, 2.11, 0.57], [8.56, 1.01, 6.55], [9.42, 6.19, 4.96], [1.81, 0.27, 5.62], [3.42, 11.13, 9.56], [7.59, 8.46, 12.83], [11.6, 6.3, 12.1], [11.96, 12.93, 12.29], [10.66, 10.61, 3.87], [7.49, 12.37, 7.92], [12.93, 3.15, 2.67], [7.66, 4.74, 6.84], [10.55, 13.73, 2.41], [9.98, 12.86, 4.72], [5.15, 11.76, 11.21], [9.77, 9.34, 12.15], [0.14, 2.96, 0.89], [0.68, 2.18, 6.77], [1.68, 8.46, 2.83], [7.69, 4.6, 12.97], [13.25, 7.59, 10.72], [1.08, 13.18, 7.43], [13.17, 3.08, 11.7], [0.59, 6.46, 12.0], [13.96, 0.67, 0.33], [11.0, 3.98, 1.41], [9.49, 3.19, 7.25], [1.93, 2.79, 10.34], [11.08, 11.43, 1.5], [13.42, 5.04, 13.19], [8.12, 13.49, 1.72], [0.64, 0.95, 12.7], [4.83, 9.38, 7.02], [9.71, 3.06, 3.36], [7.25, 1.58, 4.58], [3.68, 4.46, 7.15], [8.85, 7.3, 11.09], [14.09, 0.51, 8.31], [10.84, 4.14, 5.34], [7.61, 12.5, 3.97], [2.6, 6.64, 4.29], [5.21, 11.83, 7.26], [8.86, 11.59, 0.37], [2.78, 2.34, 8.1], [14.18, 13.5, 11.38], [11.87, 10.92, 10.78], [6.51, 3.92, 4.85], [13.17, 9.46, 12.38], [3.55, 14.15, 1.01], [8.1, 4.91, 3.22], [11.37, 8.24, 13.65]], "Ga": [[2.33, 5.34, 2.2], [5.33, 5.22, 12.4], [0.99, 5.03, 10.04], [12.29, 11.66, 7.16], [8.19, 0.89, 10.79], [3.73, 8.12, 1.41], [1.14, 13.76, 1.6], [5.2, 12.84, 5.03], [7.38, 2.43, 14.03], [7.36, 9.8, 1.17], [10.85, 2.45, 12.03], [4.95, 9.48, 4.6], [7.12, 8.3, 9.68], [0.99, 12.01, 12.9], [4.57, 9.64, 12.35], [13.27, 5.54, 3.23], [12.6, 8.04, 5.36]], "Te": [[4.78, 10.3, 0.4], [10.01, 10.35, 7.34], [11.18, 7.85, 7.55], [2.1, 2.75, 2.73], [14.43, 14.21, 3.88], [3.46, 11.41, 3.74], [2.73, 13.65, 9.41], [5.22, 7.16, 3.39], [4.71, 0.9, 5.03], [2.98, 13.86, 12.96], [1.97, 9.93, 11.57], [4.27, 2.94, 11.52], [2.35, 6.35, 8.25], [14.35, 6.08, 5.52], [0.45, 11.34, 0.82], [13.91, 10.97, 9.07], [6.93, 0.14, 12.88], [8.73, 3.57, 10.78], [3.44, 6.01, 14.3], [7.02, 8.04, 7.12], [7.52, 9.91, 3.82], [12.04, 14.26, 6.82], [13.05, 4.09, 9.29], [11.14, 7.23, 3.19], [10.08, 1.84, 0.04], [6.75, 0.52, 8.51], [5.89, 4.05, 8.68], [13.21, 10.58, 4.77], [10.78, 0.18, 10.53], [4.82, 7.44, 10.87], [7.46, 11.04, 10.19], [5.84, 2.87, 1.61], [0.16, 6.83, 1.34], [7.98, 7.31, 0.62]]}}, "density": {"method": "The volume that VASP's r²SCAN+rVV10 gave after the learned potential's quench.", "known_error": "It was about 4% under the measured density in 32 chalcogenide glasses and films.", "g_per_cm3": 5.11}, "thermal_conductivity": {"method": "Calculated by the harmonic theory of Allen and Feldman, in r²SCAN+rVV10 without spin, by our plane-wave PAW DFT code. That relaxed the cell's atoms again at its volume, to 0.003 eV/Å, and found its force constants by perturbation theory, at 420 eV and Γ. They were interpolated to 4×4×4 wavevectors, with the long-ranged forces of the Born charges. A mode's diffusivity sums its couplings to the others by the heat flux, and we gave that sum's delta function a Gaussian's standard deviation of 0.4 meV, which is four spacings of the lower half of the modes. The modes have Bose–Einstein statistics, and the structure is frozen at every temperature. Anharmonicity, the long free paths of sound waves, any electrons' heat and a film's interfaces are left out.", "known_error": "It usually reads low, and it failed its check on changes. For about 35 chalcogenide glasses and films at room temperature, it gave a median of about 0.75 of the measured value, and 0.6 to 1.15 for eight in ten. Most bulk selenides read about 0.7, as did Ge₂Sb₂Te₅, the best-measured film, while one laboratory's films and two Te-rich glasses mostly read high. It followed the changes among bulk Ge–Ga–Se glasses, but among like tellurides it did worse than assuming none. Other temperatures are unchecked, and many such glasses soften or crystallise below 600 K.", "at_300_k_w_per_m_k": 0.146, "along_x_y_and_z_at_300_k_w_per_m_k": [0.156, 0.137, 0.146], "by_temperature_w_per_m_k": {"100 K": 0.133, "150 K": 0.14, "200 K": 0.144, "250 K": 0.145, "300 K": 0.146, "400 K": 0.147, "500 K": 0.147, "600 K": 0.148}}, "dielectric_response": {"method": "Perturbation theory in r²SCAN+rVV10 by our DFT code, on one shifted k-point, with the ions' part from the harmonic modes at Γ. One soft mode can dominate that part in a cell.", "known_error": "These weren't checked against measurements, and defect levels in a quenched cell's gap can inflate them. In 99 chalcogenide cells the electronic constant was a median 6% above that of a method in VASP, and the static one 9%. In this cell, the program warned that the k-points may be too few for this response.", "electronic_dielectric_constant": 13.1, "static_dielectric_constant": 17.8, "mean_born_charges_e": {"As": 0.16, "Ga": 2.3, "Te": -1.39}}, "run_times": ["r²SCAN+rVV10 relaxation, perturbation theory with a field and Allen–Feldman sums in our DFT code (102 atoms): 3,552 s on 16 vCPUs (AMD EPYC)."]}